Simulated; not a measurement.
{"formula": "TmCuB5O10", "space_group": "Ibam", "property": "phonon spectrum", "method": {"name": "harmonic phonons by finite displacements in r²SCAN", "program": "Our DFT code for the forces and phonopy 4.13 for the interpolation, with our own scripts for the force constants and sums", "known_error": "In our tests of r²SCAN on magnetic insulators, mostly with a U, the highest optical frequency at Γ, without any longitudinal shift, was typically 1% from the measured one and at worst 35% (17 crystals), and the entropy, which lacks the spins' part, up to 22% too low (4)."}, "notes": ["The force constants are from frozen waves at 5 distinct wavevectors, on a superlattice that is at least 12 Å across.", "The LO–TO splitting is from Born charges and ε∞ found by perturbation theory in our DFT code with PBEsol+U, on the crystal as relaxed in PBEsol+U, with a U of 7 eV on Cu, so the longitudinal modes and the highest frequency are less sure than the rest.", "The optical frequencies at Γ are without the shift of the longitudinal modes.", "The sums over the modes are given whether or not the crystal survives to each temperature, and leave out anharmonicity, thermal expansion and the spins' part.", "The sums also lack the part of the 4f electrons that are held in the core.", "An instability between the calculated wavevectors could be missed, as could a weak one to a uniform strain.", "The Debye temperature is that of a Debye spectrum with the same mean frequency, and can lie far from the usual one, which rests on the sound waves.", "The dispersion's lines are in the reciprocal axes of the conventional cell, and run from Γ up to the wave that doubles the primitive cell. A point with * is interpolated, which is least sure for the lowest branches, and can make a real mode imaginary. At ζ = 0 the longitudinal modes have their shift for that direction. Only the lowest and the highest modes are listed, and … stands for the rest.", "Wavevectors q are in the reciprocal axes of the conventional cell.", "Our tests of these vibrations against measurement had no crystal with a partly filled 4f shell in the core.", "The remaining notes are on the crystal's structure and ground state.", "Tm is calculated as trivalent, with its 4f electrons held in the core, so their moment and levels are left out. Its PAW file is pslibrary's, regenerated with an added f projector that was set by agreement with VASP.", "Tm's empty 4f level may really lie below the conduction band, and narrow the gap.", "r²SCAN can choose the wrong magnetic order, or give one to a crystal that really has none."], "caution": "The crystal's structure or ground state is in some doubt; see the notes after the results.", "values": {"has_imaginary_modes": false, "highest_frequency_cm-1": 1543, "optical_frequencies_at_gamma_cm-1": [75, 104, 108, 110, 122, 133, 137, 146, 161, 162, 166, 187, 192, 194, 199, 202, 202, 212, 213, 216, 219, 226, 226, 228, 234, 242, 271, 281, 287, 305, 305, 312, 319, 325, 331, 338, 372, 381, 408, 410, 423, 424, 484, 502, 506, 509, 524, 524, 543, 546, 559, 576, 602, 606, 607, 613, 638, 640, 654, 663, 687, 691, 698, 705, 744, 745, 753, 764, 797, 823, 827, 864, 865, 871, 933, 938, 962, 981, 1003, 1033, 1034, 1079, 1099, 1245, 1250, 1253, 1254, 1261, 1266, 1293, 1319, 1324, 1329, 1366, 1366, 1376, 1395, 1449, 1468], "highest_longitudinal_frequency_at_gamma_cm-1": 1528, "frequencies_at_zone_boundary_cm-1": {"q = (0, 0, 1)": [51, 60, 77, 98, 101, 102, 108, 130, 134, 145, 160, 160, 166, 171, 177, 177, 186, 190, 195, 200, 200, 204, 219, 222, 223, 237, 240, 245, 252, 262, 268, 281, 305, 308, 317, 318, 337, 348, 348, 350, 393, 394, 424, 426, 432, 480, 487, 499, 502, 513, 514, 519, 550, 562, 588, 607, 610, 615, 625, 640, 650, 660, 663, 696, 711, 714, 730, 734, 740, 743, 744, 797, 823, 839, 846, 856, 873, 922, 932, 1011, 1013, 1027, 1030, 1032, 1077, 1096, 1235, 1243, 1243, 1269, 1270, 1319, 1328, 1334, 1343, 1348, 1352, 1357, 1376, 1384, 1408, 1543], "q = (0, 1/2, 1/2)": [53, 53, 92, 92, 106, 106, 114, 114, 144, 144, 153, 153, 164, 164, 187, 187, 196, 196, 200, 200, 211, 211, 216, 216, 243, 243, 246, 246, 263, 263, 269, 269, 274, 274, 316, 316, 341, 341, 363, 363, 376, 376, 434, 434, 452, 452, 487, 487, 514, 514, 529, 529, 564, 564, 592, 592, 599, 599, 617, 617, 667, 667, 693, 693, 707, 707, 726, 726, 734, 734, 772, 772, 836, 836, 841, 841, 910, 910, 963, 963, 1011, 1011, 1061, 1061, 1066, 1066, 1243, 1243, 1254, 1254, 1280, 1280, 1311, 1311, 1338, 1338, 1374, 1374, 1388, 1388, 1502, 1502], "q = (1/2, 1/2, 0)": [76, 97, 97, 101, 114, 115, 119, 129, 131, 136, 143, 147, 148, 154, 163, 192, 194, 199, 203, 203, 203, 212, 220, 234, 242, 243, 244, 255, 259, 261, 270, 286, 296, 310, 311, 316, 332, 339, 339, 343, 392, 409, 410, 424, 442, 474, 481, 495, 506, 509, 511, 557, 560, 572, 585, 586, 598, 613, 625, 641, 644, 646, 674, 698, 713, 722, 725, 726, 738, 747, 751, 795, 829, 835, 858, 862, 882, 931, 941, 982, 989, 1028, 1037, 1038, 1082, 1088, 1240, 1249, 1255, 1261, 1266, 1287, 1288, 1326, 1338, 1348, 1375, 1377, 1397, 1412, 1413, 1458], "q = (1/2, 0, 1/2)": [82, 82, 96, 96, 112, 112, 122, 122, 128, 128, 143, 143, 151, 151, 183, 183, 196, 196, 210, 210, 221, 221, 223, 223, 234, 234, 254, 254, 264, 264, 278, 278, 291, 291, 305, 305, 331, 331, 352, 352, 395, 395, 425, 425, 464, 464, 493, 493, 519, 519, 527, 527, 549, 549, 590, 590, 596, 596, 619, 619, 678, 678, 703, 703, 711, 711, 724, 724, 733, 733, 774, 774, 830, 830, 841, 841, 914, 914, 968, 968, 1004, 1004, 1058, 1058, 1075, 1075, 1246, 1246, 1260, 1260, 1273, 1273, 1317, 1317, 1332, 1332, 1369, 1369, 1376, 1376, 1456, 1456]}, "dispersion_cm-1": {"(ζ, 0, 0)": {"ζ = 0": [0, 0, 0, 75, 108, 110, 110, 122, 133, 137, 161, 161, 162, 166, 187, 192, 194, 199, "…", 1376, 1395, 1396, 1449, 1468], "ζ = 1/2*": [60, 71, 94, 96, 103, 107, 116, 122, 126, 139, 145, 146, 158, 160, 176, "…", 1370, 1375, 1397, 1427, 1474], "ζ = 1": [51, 60, 77, 98, 101, 102, 108, 130, 134, 145, 160, 160, 166, 171, 177, 177, "…", 1357, 1376, 1384, 1408, 1543]}, "(0, ζ, 0)": {"ζ = 0": [0, 0, 0, 75, 104, 108, 110, 122, 133, 141, 146, 161, 165, 166, 187, 192, 194, "…", 1366, 1395, 1449, 1468, 1528], "ζ = 1/2*": [41, 64, 93, 102, 102, 108, 108, 134, 140, 140, 153, 156, 157, 171, 172, "…", 1374, 1377, 1436, 1447, 1536], "ζ = 1": [51, 60, 77, 98, 101, 102, 108, 130, 134, 145, 160, 160, 166, 171, 177, 177, "…", 1357, 1376, 1384, 1408, 1543]}, "(0, 0, ζ)": {"ζ = 0": [0, 0, 0, 75, 104, 108, 110, 122, 133, 137, 146, 161, 162, 166, 187, 192, 194, "…", 1376, 1386, 1395, 1449, 1468], "ζ = 1/2*": [37, 57, 69, 101, 105, 106, 117, 124, 128, 139, 152, 154, 160, 163, 169, "…", 1376, 1382, 1395, 1406, 1519], "ζ = 1": [51, 60, 77, 98, 101, 102, 108, 130, 134, 145, 160, 160, 166, 171, 177, 177, "…", 1357, 1376, 1384, 1408, 1543]}}, "density_of_states": {"bin_width_cm-1": 100, "percent_of_modes": [4, 15, 15, 8, 6, 9, 7, 8, 5, 4, 5, 0, 6, 7, 2, 0]}, "mean_frequency_cm-1": 608, "mean_frequency_by_element_cm-1": {"Tm": 133, "Cu": 210, "B": 893, "O": 552}, "debye_temperature_of_the_mean_frequency_K": 1166, "widest_gap_cm-1": 124, "branch_groups": [{"branches": 72, "range_cm-1": [0, 798], "kinetic_energy_percent": {"O": 64, "B": 19}}, {"branches": 14, "range_cm-1": [823, 1111], "kinetic_energy_percent": {"O": 62, "B": 38}}, {"branches": 16, "range_cm-1": [1235, 1543], "kinetic_energy_percent": {"B": 68, "O": 32}}], "zero_point_energy_meV_per_atom": 113.0, "vibrational_free_energy_meV_per_atom": {"50 K": 113, "100 K": 112, "200 K": 106, "298 K": 95, "600 K": 33, "1000 K": -97}, "vibrational_entropy_J_per_K_mol_atoms": {"50 K": 0.7, "100 K": 3.1, "200 K": 8.5, "298 K": 13.3, "600 K": 25.4, "1000 K": 36.5}, "isochoric_heat_capacity_J_per_K_mol_atoms": {"50 K": 1.8, "100 K": 5.3, "200 K": 10.4, "298 K": 14.1, "600 K": 20.2, "1000 K": 22.9}, "isochoric_specific_heat_at_298_K_J_per_g_K": 0.537, "mean_on_site_force_constant_N_per_m": {"Tm": 243, "Cu": 216, "B": 607, "O": 408}, "rms_displacement_along_one_axis_at_298_K_Å": {"Tm": 0.067, "Cu": 0.077, "B": 0.072, "O": 0.086}, "rms_displacement_along_one_axis_at_0_K_Å": {"Tm": 0.03, "Cu": 0.041, "B": 0.051, "O": 0.056}, "rms_displacement_by_axis_at_298_K_Å": {"Tm": {"a": 0.08, "b": 0.067, "c": 0.053}, "Cu": {"a": 0.099, "b": 0.064, "c": 0.061}, "B": {"a": 0.084, "b": 0.068, "c": 0.062}, "O": {"a": 0.106, "b": 0.079, "c": 0.07}}}, "structure": {"cell": {"a": 6.164, "b": 8.478, "c": 12.6}, "sites": [["Tm", "4a", 0, 0, 0.25], ["Cu", "4c", 0, 0, 0], ["B", "4b", 0.5, 0, 0.25], ["B", "16k", 0.1175, 0.308, 0.0992], ["O", "8j", 0.1486, 0.3751, 0], ["O", "16k", 0.0639, 0.1556, 0.1119], ["O", "16k", 0.1513, 0.4052, 0.1863]], "relaxed_in": "r²SCAN", "starting_structure": "a measured one from the Crystallography Open Database"}, "ground_state": {"method": "r²SCAN", "program": "our DFT code", "energy_above_hull_meV_per_atom": 22, "magnetic_order_without_4f_moments": "ferromagnetic", "kind_of_order_is_decided_in_this_method": false}, "notes_on_the_results": {"notes": ["The zone's boundary is listed only where a wave doubles the cell. The softest mode there has 45% of its kinetic energy on Tm and 42% on O, and moves the atoms mostly along a. O moves furthest.", "The forces are those of its calculated ferromagnetic order at 0 K.", "The remaining notes are on the crystal's structure and ground state.", "The crystal's relaxation began in space group Iba2 with 34 atoms in the primitive cell, and ended within 0.03 Å of the higher symmetry of space group Ibam.", "The magnetic order is undecided, since the lowest states are too close to rank with confidence.", "The gap depends on the order: in r²SCAN and on the same k-points, another state, with opposed spins and no net moment, has a gap that is 0.12 eV wider.", "Without a U, the gap in r²SCAN of a compound with moments on an open d shell can be several times too narrow."]}, "run_times": {"this_property": ["Our DFT code, r²SCAN single point, 127 runs (spin-polarised): from 23 s (34 atoms, 96 k-points) to 2.1 min (68 atoms, 48 k-points) on 16 vCPUs, summing to 2.7 h.", "Our DFT code, PBEsol+U single point, 2 runs (34 atoms, 32 k-points, spin-polarised): 38 to 54 s each on 4 vCPUs (AMD EPYC).", "Our DFT code, PBEsol+U single point (34 atoms, 135 k-points, spin-polarised): 32 s on 16 vCPUs (AMD EPYC).", "Our DFT code, PBEsol+U search for the lowest filling of the orbitals (34 atoms, 16 k-points, spin-polarised, light settings): 59 s on 4 vCPUs (AMD EPYC).", "Our DFT code, PBEsol+U relaxation (34 atoms, 32 k-points, spin-polarised, 10 steps): 1.7 min on 16 vCPUs (AMD EPYC).", "Our DFT code, PBEsol+U single point with band energies, 3 runs (34 atoms, 135 k-points, spin-polarised): from 27 s (bands at 10 k-points) to 44 s (bands at 56 k-points) on 16 vCPUs (AMD EPYC), summing to 1.8 min.", "Our DFT code, PBEsol+U DFPT permittivity and Born charges with their ground state (34 atoms, 72 k-points, 192-point k-mesh for the field's response in a reduced basis, spin-polarised): 10 min on 16 vCPUs (AMD EPYC).", "phonopy, phonon spectrum and thermal properties from given force constants (34 atoms): 14 s on 4 vCPUs (AMD EPYC).", "phonopy, phonon density of states from given force constants (34 atoms): 7 s on 4 vCPUs (AMD EPYC).", "phonopy, phonon dispersion from given force constants (34 atoms): 2 s on 4 vCPUs (AMD EPYC).", "Together these used 47 vCPU-hours."]}}